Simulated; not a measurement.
{"formula": "Rb2CoPu3O12", "space_group": "P-1", "property": "orbital make-up of the electronic states", "method": {"name": "r²SCAN+U (U = 2.3 eV on Co and 1 eV on Pu), with Löwdin's projections of the states", "program": "dft", "known_error": "We haven't tested it with a U on an f shell, and without a U another choice of orbitals often changes a share by 10 to 60% of itself, and typically moves a centre by 0.1 eV, or by 0.3 for an early metal's d and 0.7 for a metal's p."}, "notes": ["The DFT code projects the states on free atoms' orbitals, made orthogonal by Löwdin's method, and our own script averages over energy, so counts and shares are approximate.", "A shell's centre is the mean energy of the middle 80% of its filled states, over all its element's atoms, and its marks are the means around their 10% and 90% points. Its count includes its share of the bonds, so a formally empty shell has one too.", "What a shell has below the lowest energy that is counted, as in the 2s bands of N, O and F, is left out, so its count can be short.", "Energies are from the valence-band top, and states are counted down to −12 eV, or −17 for Rb 4p. A shell may have gaps between its marks, so its centre is a mean and needn't be a level. Weight in a distant band can pull a mark far out, and the centre too.", "The U lowers the filled states of the shell that it acts on and raises the empty ones, so these figures depend on its size.", "In reality the 5f states of Pu are much changed by spin–orbit coupling and by correlation, which are left out, so their figures are only a rough guide.", "The shares of the highest filled and the lowest empty state are means over any states that are degenerate with them. Those within 0.3 eV can differ, since a flatter band nearby can outweigh that state.", "The rest of the states lies in shells that aren't named, such as most elements' outer s, or in no orbital, as between the atoms. Most metals' empty p shells aren't projected on, so their neighbours' counts and shares take in part of that weight.", "The d shell of Pu is wide enough to take in part of the neighbours' states, so its weight in the filled states can be too high.", "These states are calculated without spin–orbit coupling, which would split Rb 4p.", "The remaining notes are on the crystal's structure and ground state.", "In our tests on oxides, the gap in r²SCAN with a U missed measured ones by 0.5 eV on average, and was about as often too wide as too narrow.", "With spin–orbit coupling a gap in r²SCAN+U is usually too narrow, so it needn't be nearer the real one than the gap without.", "r²SCAN+U can choose the wrong magnetic order, or give one to a crystal that really has none.", "With a U, an order of the d orbitals can distort a crystal far more than it really does."], "caution": "The crystal's structure or ground state is in some doubt; see the notes after the results.", "values": {"filled_shells": {"Rb 4p": {"electrons_per_atom": 6.0, "centre_eV": -9.17, "lower_mark_eV": -9.2, "upper_mark_eV": -9.1}, "Co 3d": {"electrons_per_atom": 6.7, "centre_eV": -4.71, "lower_mark_eV": -6.5, "upper_mark_eV": -1.5}, "Pu 6d": {"electrons_per_atom": 1.5, "centre_eV": -3.73, "lower_mark_eV": -4.9, "upper_mark_eV": -2.2}, "Pu 5f": {"electrons_per_atom": 4.8, "centre_eV": -1.83, "lower_mark_eV": -3.6, "upper_mark_eV": -0.3}, "O 2p": {"electrons_per_atom": 4.5, "centre_eV": -2.68, "lower_mark_eV": -4.5, "upper_mark_eV": -0.8}}, "shares_within_0.3_eV_of_the_valence_band_top_percent": {"Pu 5f": 53, "O 2p": 39, "Co 3d": 4, "Pu 6d": 1, "the rest": 4}, "shares_within_0.3_eV_of_the_conduction_band_bottom_percent": {"Co 3d": 42, "Pu 5f": 42, "O 2p": 13, "Pu 6d": 1, "the rest": 2}, "shares_of_the_highest_filled_state_percent": {"O 2p": 52, "Pu 5f": 35, "Co 3d": 7, "the rest": 6}, "shares_of_the_lowest_empty_state_percent": {"Co 3d": 46, "Pu 5f": 44, "O 2p": 8, "Pu 6d": 1, "the rest": 2}, "other_spins_edge_below_the_valence_band_top_eV": 0.22, "other_spins_edge_above_the_conduction_band_bottom_eV": 0.2, "top_and_bottom_have_opposite_spins": true}, "structure": {"cell": {"a": 7.252, "b": 7.295, "c": 7.326, "alpha": 94.03, "beta": 115.14, "gamma": 119.62}, "sites": [["Rb", "2i", 0.2306, 0.8728, 0.6248], ["Co", "1a", 0, 0, 0], ["Pu", "1c", 0, 0.5, 0], ["Pu", "1e", 0.5, 0.5, 0], ["Pu", "1h", 0.5, 0.5, 0.5], ["O", "2i", 0.088, 0.4919, 0.8009], ["O", "2i", 0.1292, 0.8346, 0.0479], ["O", "2i", 0.2253, 0.1923, 0.3287], ["O", "2i", 0.2632, 0.1968, 0.9165], ["O", "2i", 0.3328, 0.5254, 0.6249], ["O", "2i", 0.3651, 0.6017, 0.2153]], "relaxed_in": "r²SCAN+U (U = 2.3 eV on Co and 1 eV on Pu)", "starting_structure": "a calculated one from the Alexandria database"}, "ground_state": {"method": "r²SCAN+U", "program": "dft", "energy_above_hull_meV_per_atom": 72, "magnetic_order": "ferromagnetic", "kind_of_order_is_decided_in_this_method": false}, "notes_on_the_results": {"notes": ["The highest energy at which Rb 4p holds most of the states is −9.09 eV, and the next band begins 2.15 eV above that.", "The remaining notes are on the crystal's structure and ground state.", "The crystal's relaxation moved far from the starting structure.", "The crystal's relaxation began in space group R-3m with 18 atoms in the primitive cell, and didn't keep that symmetry.", "The ground state's moments on plutonium are the spins alone, without the orbital moments that spin–orbit coupling brings. The real moments on plutonium, and their order, may be quite different, or they may vanish.", "The electrons with a U may settle in several states, and this is the lowest that a search found in this cell."]}, "run_times": {"this_property": ["r²SCAN+U single point with density of states (18 atoms, 100 k-points, 990-point k-mesh for the density of states, spin-polarised): 6.5 min on 16 vCPUs (Intel Xeon)."]}}